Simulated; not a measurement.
{"formula": "Pb4O2SBr2", "space_group": "C2/m", "property": "relaxed structure and formation energy", "method": {"name": "r²SCAN+rVV10", "program": "dft"}, "notes": ["A learned potential took the relaxation's first steps, and DFT finished it. No distortion of lower symmetry was looked for, except any that an order of spins or orbitals brings, so the crystal may be unstable against one.", "The values with spin–orbit coupling rest on a further run, with no atom moved. All the others leave it out. In our tests on four compounds of Pb, formation energies lay 0.12 eV per atom below measured enthalpies on average without the coupling, and 0.03 below with it.", "The hull is built from a list of measured and predicted phases of these elements, in the same method. Most of those were relaxed by a learned potential and then loosely by DFT, which in a few left the potential's cell as it was.", "Without spin–orbit coupling, which lowers free atoms of Tl, Pb, Bi and Po, the cohesive energy is too high.", "A label such as Pb1 counts that element's sites, in the structure's order.", "Our list of phases has no other structure of this formula, so none was compared.", "The gap in r²SCAN+rVV10 is typically 20 to 30% too narrow, by our tests.", "With spin–orbit coupling a gap in r²SCAN+rVV10 is usually too narrow, so it needn't be nearer the real one than the gap without."], "values": {"formation_energy_eV_per_atom": -1.124, "energy_above_hull_meV_per_atom": 5, "cohesive_energy_eV_per_atom": 3.81, "band_gap_eV": 2.06, "gap_is_direct": false, "least_direct_gap_eV": 2.09, "density_g_per_cm3": 7.7, "volume_Å3_per_atom": 25.23, "magnetic_order": "none", "formation_energy_with_spin_orbit_eV_per_atom": -1.008, "band_gap_with_spin_orbit_eV": 1.76, "least_direct_gap_with_spin_orbit_eV": 1.83, "dimensions_of_bonding": 3, "is_polar": false, "nearest_neighbours_Å": {"Pb–O": 2.25, "Pb–S": 2.85, "Pb–Br": 3.19}, "neighbours": {"Pb1": "3 O (1 at 2.33 and 2 at 2.42 Å), 1 S at 3.15 Å and 3 Br (2 at 3.34 and 1 at 3.61 Å) [1 more Br at 4.32 Å]", "Pb2": "1 O at 2.25 Å, 2 S at 2.85 Å and 4 Br (2 at 3.19 and 2 at 3.67 Å)", "O": "4 Pb (1 at 2.25, 1 at 2.33 and 2 at 2.42 Å)", "S": "6 Pb (4 at 2.85 and 2 at 3.15 Å)", "Br": "7 Pb at 3.19 to 3.67 Å"}, "shortest_distances_of_other_pairs_Å": {"Pb–Pb": 3.69}, "lowest_mixture_of_other_formulas": [{"formula": "Pb3O2Br2", "space_group": "Pnma", "share_of_atoms": 0.778, "formation_energy_eV_per_atom": -1.26, "structure_is_from": "the Materials Project"}, {"formula": "PbS", "space_group": "Fm-3m", "share_of_atoms": 0.222, "formation_energy_eV_per_atom": -0.671, "structure_is_from": "the Materials Project"}], "energy_above_that_mixture_meV_per_atom": 5}, "structure": {"cell": {"a": 15.746, "b": 4.001, "c": 7.591, "beta": 108.3}, "sites": [["Pb", "4i", 0.2102, 0, 0.1627], ["Pb", "4i", 0.4614, 0, 0.2306], ["O", "4i", 0.323, 0, 0.0249], ["S", "2a", 0, 0, 0], ["Br", "4i", 0.134, 0, 0.5638]], "relaxed_in": "r²SCAN+rVV10", "before_relaxation": {"source": "a calculated one from the Alexandria database", "space_group": "C2/m", "cell": {"a": 16.078, "b": 4.087, "c": 7.77, "beta": 107.89}, "sites": [["Pb", "4i", 0.2114, 0, 0.1615], ["Pb", "4i", 0.4587, 0, 0.2232], ["O", "4i", 0.3219, 0, 0.0207], ["S", "2a", 0, 0, 0], ["Br", "4i", 0.1331, 0, 0.5692]]}}, "notes_on_the_results": {"notes": ["Through its 3 O, 1 S and 3 Br, Pb1 shares a face with 1 Pb, edges with 11 Pb, and corners with 7 Pb. Through its 1 O, 2 S and 4 Br, Pb2 shares faces with 4 Pb, edges with 8 Pb, and corners with 8 Pb.", "The formation energy is relative to fcc Pb, O₂ molecules, orthorhombic S₈ and solid Br₂.", "No moments survive from a start with parallel spins.", "The band gap is indirect, from the zone-boundary point k = (1, 0, 0) to Γ. The least direct gap lies at Γ. Here k is in the reciprocal axes of the conventional cell."], "on_the_method": {"known_error": "On compounds with a large volume per atom in our tests, it missed measured formation enthalpies by 0.06 eV per atom and volumes by 1.7% on average. Its competing phases and elements may have used any of our builds. Put on one zero, their energies agreed within 0.13 meV per atom in nine of ten, but about one magnetic run in fifty ended in another state."}}, "run_times": {"relaxation_and_ground_state": ["The learned potential PET-MAD, first guess at the structure, which DFT may not use (9 atoms): 11 s on 4 vCPUs (AMD EPYC).", "r²SCAN+rVV10 single point, 2 runs (9 atoms): 12 s (24 k-points) and 13 s (36 k-points, spin-polarised) on 4 vCPUs (Intel Xeon).", "r²SCAN+rVV10 relaxation (9 atoms, 36 k-points, 9 steps): 24 s on 4 vCPUs (Intel Xeon).", "r²SCAN+rVV10 relaxation (9 atoms, 160 k-points, 2 steps): 4 s on 16 vCPUs (AMD EPYC).", "r²SCAN+rVV10 single point with band energies (9 atoms, 48 k-points, bands at 88 k-points): 7 s on 16 vCPUs (Intel Xeon).", "r²SCAN+rVV10 single point with band energies (9 atoms, 48 k-points, bands at 17 k-points): 7 s on 4 vCPUs (AMD EPYC).", "r²SCAN+rVV10+SOC single point with band energies, 2 runs (9 atoms, 24 k-points): 5 s (bands at 10 k-points) and 7 s (with a search for the band edges over many further k-points) on 16 vCPUs (Intel Xeon).", "Together these used 11 vCPU-minutes."]}}